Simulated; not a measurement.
{"formula": "Mn2FeInC", "space_group": "P4/mmm", "property": "electric field gradients and quadrupole couplings", "method": {"name": "r²SCAN", "program": "dft", "known_error": "In our tests on 74 crystals, none a known magnet or with a U, 83 quadrupole couplings lay typically 10% from the measured ones, but small ones can be far off, and in four salts with nearly degenerate d orbitals Fe's Mössbauer splittings were mostly 1.6 to 3 times too large."}, "notes": ["The gradients are for atoms at rest. Vzz is the tensor's principal value of largest size. A coupling is the size of eQVzz/h, for the isotope's tabulated quadrupole moment Q (Stone, IAEA, INDC(NDS)-0833, 2021).", "Spin–orbit coupling is left out, which can move the gradients at and beside In. In our tests it moved some heavy elements' by next to nothing, and Bi's in Bi₂Se₃ by over half.", "The remaining notes are on the crystal's structure and ground state.", "r²SCAN puts the magnetic metals Cr, Fe and Co too low in energy beside many of their compounds, so one that has been made can seem unstable, most of all where that element is among its competing phases.", "r²SCAN can give a metal moments that are too large, or that the real one lacks, and can choose the wrong order.", "r²SCAN's large moments on Mn made several metals' volumes over 5% too large in our tests."], "caution": "Some of these results are doubtful; see the notes after them.", "values": {"sites": {"Mn": {"Vzz_1e21_V_per_m2": -9.2, "asymmetry": 0.09, "isotope": "55Mn", "quadrupole_coupling_size_MHz": 73.4, "highest_NQR_line_MHz": 22.0}, "Fe": {"Vzz_1e21_V_per_m2": -6.81, "asymmetry": 0.15}, "In": {"Vzz_1e21_V_per_m2": -2.66, "asymmetry": 0.18, "Vzz_axis": "at 32° to its shortest bond (to Mn)", "isotope": "115In", "quadrupole_coupling_size_MHz": 49.7, "highest_NQR_line_MHz": 8.26}, "C": {"Vzz_1e21_V_per_m2": 0.8, "asymmetry": 0.94}}}, "structure": {"cell": {"a": 4.109, "c": 3.873}, "sites": [["Mn", "2e", 0, 0.5, 0.5], ["Fe", "1a", 0, 0, 0], ["In", "1c", 0.5, 0.5, 0], ["C", "1b", 0, 0, 0.5]], "relaxed_in": "r²SCAN", "starting_structure": "a calculated one from the Alexandria database"}, "ground_state": {"method": "r²SCAN", "program": "dft", "energy_above_hull_meV_per_atom": 27, "magnetic_order": "antiferromagnetic"}, "notes_on_the_results": {"notes": ["By Löwdin's projections, In's p orbital along the axis of Vzz holds 0.94 electrons, and the two across it 0.92 each on average. These counts move charge from anions to cations, so they compare only between sites with like neighbours, and to about 0.03 electron. In our tests an imbalance of under 0.2 electron followed the gradient poorly.", "At Mn, Fe and C, a coarser mesh of k-points may change the gradient by up to a quarter, or by 0.04 × 10²¹ V/m² where it is small.", "The gradients are those of the magnetic state, whose order, uneven filling of the orbitals or slight distortion can give a site a gradient or an asymmetry that the structure's symmetry forbids. Where it makes a site's atoms differ, the largest is given. Vzz runs from −0.58 to +0.80 at C. An NQR line leaves out the hyperfine field of that order, which would split it.", "Where the asymmetry is near 1, Vzz's sign and axis say little.", "The remaining notes are on the crystal's structure and ground state.", "In its magnetic order, a distortion strains the crystal by up to 1.0% and shifts atoms by up to 0.05 Å, which is averaged out in the structure that is given."]}, "run_times": {"this_property": ["r²SCAN single point with electric field gradients, 2 runs (20 atoms, spin-polarised): 89 s (375 k-points) and 3.5 min (768 k-points) on 16 vCPUs (AMD EPYC).", "r²SCAN single point (20 atoms, 432 k-points, spin-polarised): 2.3 min on 16 vCPUs (AMD EPYC).", "Together these used 1.9 vCPU-hours."]}}